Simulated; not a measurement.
{"step": "Ti(N(CH3)2)2(NH3)Cl2* → Ti(N(CH3)2)2(NH2)Cl2* + H*", "face": "TiN(100)", "about": "Part of a network of reactions for the thermal atomic layer deposition of TiN on itself. The slab was cut from the crystal at rev-vdW-DF2's lattice (a = 4.230 Å), and is 6.4 Å thick, with its lowest 50% of atoms held and N and Ti outermost. In rev-vdW-DF2 it had the lowest surface energy of 6 endings with the film's own formula, of 6 low-index faces that aren't polar, each in its smallest cell. In rev-vdW-DF2's tests of this slab with Cl, CO and an adatom, a finer k-mesh than the energies' moved an energy of adsorption by up to 0.03 eV (1.4%), a wider cell (where the site was the same) by 0.010 eV (0.5%), and more held layers by 0.12 eV (6.2%), where the percentages are of those energies' mean size. Its low work function can bring the program's warning of density in the vacuum, but 7.5 Å more vacuum moved the energies of NH₃, NH₂ and Br by under 0.001 eV (0.1% of their binding). Vibrations are taken on a rigid slab, so by the reduced mass the stretch of a bond to one of its N, other than H's, can be a quarter or more too low.", "method": "Plane-wave PAW DFT in our DFT code. rev-vdW-DF2 made the structures and vibrations, from starts that learned potentials proposed, and r²SCAN+rVV10, optB88-vdW and RPBE are single points on those structures. optB88-vdW is close kin to rev-vdW-DF2, so their agreement shows little, and RPBE has no dispersion, so it binds large fragments too weakly. A star marks what is adsorbed. Each fragment is alone in its cell on a clean face, where a film that grows is crowded and rough. Energies are electronic, with no zero-point energy unless they say so. The slab is Ti60N60, with its lowest 60 atoms held, in a cell of 1.34 nm² by 25 Å, with a dipole correction. Its k-mesh is 2×2 shifted for structures and 2×2 shifted for energies, which are extrapolated from a Gaussian smearing of 0.2 eV. Each energy had a search for lower electronic states. rev-vdW-DF2's also tested for a magnet, and the other methods have spin only where it found one. Wavenumbers are with the slab held still, so by the reduced mass the stretch of a bond to one of its atoms is too low, by up to about half where that atom is much the lighter. Reactants and products are each at their lowest found, and apart, from runs that aren't among those timed here. Atoms count as bonded within 1.22 times the sum of their covalent radii plus 0.1 Å, and hollows of different stacking aren't told apart.", "search": "The learned potential PET-MAD began 18 scans and 40 guesses with the bonds half made, and refined the lowest, which it also tried at 24 other places. Another learned potential climbed from 32 copies of the lowest tops. DFT tried 2 of the lowest paths, and a lower one may exist. Moves between sites and conformers are taken to be faster than the step. One calculator jumped between all these structures, which is the likely cause of any warning on its trajectory's energy.", "known_errors": ["Against 15 barriers of small molecules on Ru, Rh, Ir and NiAl, derived from measurements (three are those of functionals that match molecular beams, one of them RPBE), the mean absolute error was 0.41 eV (46% of the mean size) in rev-vdW-DF2, 0.50 (55%) in r²SCAN+rVV10, 0.35 (39%) in optB88-vdW and 0.16 (18%) in RPBE. On average rev-vdW-DF2 put the 7 from the gas 0.56 eV (77%) too low, the 5 splittings on the surface 0.29 eV (31%) too low and the 3 recombinations 0.28 eV (22%) too high. In rev-vdW-DF2, 29 differences between them of over 0.2 eV (0.87 on average) were 58% off, and 86% had the right sign. So rev-vdW-DF2 missed our pass mark (0.2 eV and 25%, with differences under 50% off and 85% right in sign). RPBE met it. Trends between faces are barely tested. No measured case had a halogen, a precursor or a large ligand, or was on Mo or a silicide.", "In all 26 whole reactions that were checked against tabulated enthalpies (of metal halides, carbonyls and RuO₄), all four methods put the way from the gaseous precursor to the film too far uphill, by a mean 1.6 to 1.9 eV a molecule (47% to 57% of the mean size). Their spread doesn't show this error, and how it's shared among the steps is unknown.", "A random 162 steps were searched again on PET-MAD alone, about three times as hard and from another seed. In rev-vdW-DF2 its top was over 0.1 eV lower (about 14% of a typical barrier) in 24, and that much higher in 11. Only 10 of the lower ones were converged saddles that lead to the products, and those were at most 0.5 eV lower.", "As a test of the program alone, VASP made r²SCAN+rVV10 single points on the same structures for 1099 steps of smaller fragments without spin. Its barriers differed from our DFT code's by a mean 0.004 eV (0.6% of their mean size), and by at most 0.03."], "outcome": "The top is a saddle that was converged on DFT's forces, with a negative curvature along its mode. DFT relaxations from its two sides gave the structures before and after it. Those could stop at 0.05 eV/Å, so either may be a shelf and no true minimum.", "top_above_the_reactants_eV": {"rev-vdW-DF2": 1.33, "r²SCAN+rVV10": 1.34, "optB88-vdW": 1.38, "RPBE": 1.42, "range": "0.09 eV, 7% of their mean size (0.05 eV without RPBE)"}, "reaction_energy_eV": {"rev-vdW-DF2": 0.47, "r²SCAN+rVV10": 0.23, "optB88-vdW": 0.36, "RPBE": 0.45, "range": "0.24 eV, 64% of their mean size (0.24 eV without RPBE)", "signs": "agree"}, "rates": {"about": "By transition-state theory, at kT/h over the highest in free energy of the top and the two sides, with no tunnelling, diffusion or count of equivalent paths. Where two fragments meet, a constant is per site, and is to be multiplied by both coverages. The adsorbate's atoms vibrate harmonically on a rigid slab, with imaginary modes and those under 50 cm⁻¹ raised to that, which understates the entropy of what is loosely bound.", "°C": [200, 300, 400], "forward": {"rev-vdW-DF2_zero_point_change_to_the_top_eV": -0.13, "rev-vdW-DF2_prefactor_over_the_top_at_300_°C_per_s": "1.1e+12", "log10_rate_constant_per_s": {"rev-vdW-DF2": [-0.7, 1.5, 3.1], "r²SCAN+rVV10": [-0.8, 1.4, 3.0], "optB88-vdW": [-1.3, 1.1, 2.7], "RPBE": [-1.7, 0.7, 2.4], "range": [1.0, 0.8, 0.7], "range_without_RPBE": [0.6, 0.4, 0.4]}}, "backward": {"rev-vdW-DF2_zero_point_change_to_the_top_eV": 0.03, "rev-vdW-DF2_prefactor_over_the_top_at_300_°C_per_s": "4.6e+12", "log10_rate_constant_per_s": {"rev-vdW-DF2": [3.2, 4.8, 6.0], "r²SCAN+rVV10": [0.5, 2.6, 4.1], "optB88-vdW": [1.5, 3.4, 4.8], "RPBE": [2.0, 3.8, 5.1], "range": [2.7, 2.2, 1.9], "range_without_RPBE": [2.7, 2.2, 1.9]}}}, "in_rev-vdW-DF2": {"apart": {"Ti(N(CH3)2)2(NH3)Cl2*": "Ti to 1 N and 4 Ti; N to 1 Ti (×2); Cl to 1 Ti (×2)", "Ti(N(CH3)2)2(NH2)Cl2*": "Ti to 1 N and 4 Ti; N to 1 Ti (×3); Cl to 1 Ti", "H*": "H to 1 Ti"}, "along_the_path": {"before": {"eV_against_the_top_on_the_structures_mesh": -0.57, "parting_N22–H23_Å": 1.04, "bonded": "Ti to 1 N and 4 Ti; N to 1 Ti (×3); Cl to 1 Ti"}, "top": {"eV_against_the_top_on_the_structures_mesh": 0.0, "parting_N22–H23_Å": 1.38, "bonded": "Ti to 1 N and 4 Ti; N to 1 Ti (×3); Cl to 1 Ti; H to 1 N and 1 Ti"}, "after": {"eV_against_the_top_on_the_structures_mesh": -0.49, "parting_N22–H23_Å": 2.22, "bonded": "Ti to 1 N and 4 Ti; N to 1 Ti (×3); Cl to 1 Ti; H to 1 N"}}, "at_the_top": {"bonds_to_the_slab_Å": {"Ti1–N(s)": [2.06], "Ti1–Ti(s)": [2.94, 3.02, 3.02, 3.14], "N6–Ti(s)": [2.17], "N15–Ti(s)": [2.17], "Cl20–Ti(s)": [2.47], "N22–Ti(s)": [2.21], "H23–N(s)": [1.34], "H23–Ti(s)": [1.98]}, "own_bonds_Å": {"Ti1–N6": 2.22, "C2–N6": 1.47, "N6–C7": 1.47, "Ti1–N15": 2.22, "C11–N15": 1.47, "N15–C16": 1.47, "Ti1–Cl20": 2.43, "Ti1–Cl21": 2.37, "Ti1–N22": 2.31}, "bader_charge_e": -0.72, "bader_charges_e": {"Ti1": 1.83, "C2": 0.3, "N6": -1.14, "C7": 0.3, "C11": 0.3, "N15": -1.14, "C16": 0.3, "Cl20": -0.65, "Cl21": -0.67, "N22": -1.24}, "work_function_eV": {"clean": 3.18, "with_it": 4.16}, "d_band_centre_of_the_bonded_atoms_when_clean_eV": 0.79, "largest_move_of_a_slab_atom_Å": 0.19, "wavenumbers_cm-1": "1435i 78 85 86 103 126 156 164 166 182 188 197 207 214 216 253 264 268 272 292 300 314 321 341 353 374 443 445 461 494 518 527 650 780 901 907 1004 1006 1057 1058 1077 1083 1107 1108 1188 1188 1266 1357 1357 1388 1389 1427 1428 1434 1435 1444 1445 1448 1469 1491 1545 2818 2819 2830 2831 2914 2916 2920 2921 3012 3014 3059 3059 3374 3437", "structure_Å": "Ti1 0.00 0.00 2.14; C2 0.44 3.08 2.84; H3 0.36 2.92 3.93; H4 -0.56 3.25 2.44; H5 1.06 3.99 2.69; N6 1.10 1.93 2.19; C7 2.45 1.90 2.77; H8 2.41 1.71 3.86; H9 3.08 1.14 2.29; H10 2.95 2.88 2.62; C11 -2.51 -1.84 2.84; H12 -3.13 -1.03 2.44; H13 -2.41 -1.69 3.93; H14 -3.03 -2.81 2.69; N15 -1.19 -1.87 2.19; C16 -0.53 -3.05 2.77; H17 -1.16 -3.96 2.63; H18 0.44 -3.26 2.29; H19 -0.38 -2.93 3.86; Cl20 -2.07 1.24 2.46; Cl21 0.29 -0.17 4.48; N22 1.98 -1.19 2.10; H23 2.91 -1.74 1.24; H24 2.53 -0.58 2.70; H25 1.70 -1.97 2.70; Ti(s) -1.97 1.18 -0.01; Ti(s) 0.98 1.93 0.03; Ti(s) -1.24 -1.78 0.03; Ti(s) 1.65 -0.99 -0.08; N(s) -0.14 0.08 0.08; N(s) 3.51 -2.11 0.10"}}, "notes": ["Whatever has over nine atoms other than H is in a wider cell than the rest. Each energy is taken against its own cell's clean slab."], "run_times": ["a search for a fragment's poses with the learned potential PET-MAD (145 atoms): 1,313 s on 16 vCPUs (Intel Xeon).", "a search for a step's saddles with the learned potential PET-MAD (145 atoms): 3,611 s on 16 vCPUs (Intel Xeon).", "rev-vdW-DF2 search for a saddle and its ends in our DFT code, with the learned potential PET-MAD choosing the steps (145 atoms): 1,149 s on 16 vCPUs (AMD EPYC).", "rev-vdW-DF2 relaxation of a slab in our DFT code (120 atoms): 53 s on 16 vCPUs (AMD EPYC).", "rev-vdW-DF2 single point on a slab in our DFT code, with a search for lower electronic states, 3 runs (120 to 145 atoms): 85 to 949 s each on 16 vCPUs (AMD EPYC, Intel Xeon).", "r²SCAN+rVV10 single point on a slab in our DFT code, with a search for lower electronic states, 2 runs (120 to 145 atoms): 214 to 297 s each on 16 vCPUs (AMD EPYC, Intel Xeon).", "optB88-vdW single point on a slab in our DFT code, with a search for lower electronic states, 2 runs (120 to 145 atoms): 63 to 315 s each on 16 vCPUs (AMD EPYC, Intel Xeon).", "RPBE single point on a slab in our DFT code, with a search for lower electronic states, 2 runs (120 to 145 atoms): 45 to 82 s each on 16 vCPUs (Intel Xeon).", "searches for saddles and their ends with a learned potential, and not DFT (145 atoms): 16 s on one shared H100.", "rev-vdW-DF2 force constants of an adsorbate by finite differences in our DFT code, 5 runs (145 atoms): 695 to 4,712 s each on 16 vCPUs (AMD EPYC, Intel Xeon)."]}